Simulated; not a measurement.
{"what": "The least recoil energy that knocks H off a surface, as in sputtering and in the ion step of plasma atomic layer etching", "surface": "Si₀.₅Ge₀.₅(100), with OH on each dimer's Si and H on its Ge, on alternate sides of the row", "kick": "It's given to the H atom, along the outward normal.", "series": "Other records change the material, its ending, the modifier, its coverage, the kicked atoms or the angle.", "method": "Born–Oppenheimer molecular dynamics in plane-wave PAW DFT, with r²SCAN in VASP, a cutoff of 400 eV and no dipole correction. It has a shifted 2×2 mesh, Gaussian smearing of 0.08 eV, whose free energy it follows, and the PAW files Ge, H, O and Si.", "search": "The kicked atoms are given one common velocity, and the rest start still, at 0 K. Velocity Verlet moves them on VASP's forces, with no thermostat and a time step that keeps each move under about 0.1 Å. As bonds stretch, the electrons are solved again from spin-polarised starts, and a lower state is taken. A trial near the threshold then goes back to about where that state became the lower. The energy that it still gains is added to the outward motion of the kicked atoms and their ligands. A trial ends once the leading atom has turned back, or has come clear, with whatever it carries, by 2.5 Å more than the covalent radii's sum and at least 4 Å, or by 0.8 Å less once it's over the whole slab and pulled by under 0.2 eV/Å. One that does neither in 1.6 ps or 700 steps, or that nears the slab's next image, counts as not leaving. One that is clear counts as leaving if it has energy to spare. That is its kinetic energy along the normal, less the binding that remains and the numerical drift of the total energy, of which a hot molecule, or one with atoms that weren't kicked, is charged only its rise's share. The binding comes from the slab and the fragment calculated apart, each neutral and as it stands. Kicks are tried until one that takes it off and one that doesn't lie within 6%. That assumes that a stronger kick never does less, which can fail where the atom runs into others or can take them with it. Where that seemed likely, a weaker kick was tried too.", "limits": "This is one site and one direction, and counts only the first flight. What leaves is taken to be neutral, and the electrons stay in their lowest state that was found. Their total spin is free to change, which a real flight may be too quick for, and would then cost more. There are no vibrations, which would spread the threshold, and no spin–orbit coupling, which would lower it for a heavy open-shell atom. It isn't the ion energy at which sputtering begins, since an ion passes on only part of its energy, and that has to be turned outwards.", "check_against_measurements": "Three thresholds in r²SCAN were checked against electron-beam damage. A threshold's largest part is the energy to free an atom, which was checked by 24 elements' cohesive energies, without zero-point or spin–orbit terms. In r²SCAN those are a mean of 0.36 eV (6%) off, and the differences between elements 0.51 eV (25%), of which 94% have the right sign. The three thresholds meet the marks that were set beforehand, and those differences miss theirs, of 20%. Neither check has a surface of this sort, so it's unchecked.", "slab": "Ge₂₈H₂₄O₄Si₂₈, over 122 Å². The slab was cut from the bulk crystal, with 7 atomic layers and an H-capped back. The lowest 2 layers and their H are held. The best arrangements from annealing with the learned potential PET-MAD-S were at most 0.01 eV lower in DFT. The alloy is one random arrangement, with each layer half Ge and every dimer Si–Ge, whereas Ge gathers at a real face. Its lattice is r²SCAN+rVV10's, from our DFT code. Its free atoms were relaxed in r²SCAN in VASP, to a largest force of 0.02 eV/Å.", "threshold_in_r²SCAN": {"eV": 3.23, "between_eV": [3.142, 3.315], "found": "where the spare energy vanishes, by interpolation", "the_H_leaves_just_above_it_as": "H", "ratio_to_the_frozen_removal_energy": 1.02}, "the_kicked_atoms": {"about": "In r²SCAN, before the kick. Bonds are judged by distance, up to 1.25 times the covalent radii's sum, but none is counted between a compound's cations, and only one for an H on a non-metal. Bader's charges scatter by about 0.1 e between like atoms, and divide a bond between the host's own atoms unreliably.", "kicked_mass_Da": 1.0, "depth_of_the_H_under_the_highest_atom_Å": 0.64, "bonds_to_the_rest_Å": {"H–Ge": [1.55]}, "Bader_charges_e": {"the_kicked_H": -0.28, "mean_of_the_atoms_that_hold_it": {"Ge": 0.19}}, "the_slab's_gap_on_these_k_points_eV": 1.52}, "frozen_removal_energy": {"about": "The energy to take the kicked atoms far away with every atom frozen, theirs and the slab's, as single points on the r²SCAN structure. The slab and the free atoms are each neutral, and each the lowest that a few starting spins led to. The other methods start from r²SCAN's electronic states, and only rVV10 has long-range dispersion. Nothing relaxes, so it's more than a desorption energy.", "eV": {"r²SCAN": 3.15, "r²SCAN+rVV10": 3.17, "PBEsol": 3.15, "RPBE": 2.95, "HSE06": 3.14}, "the_methods": "agree that it costs energy", "spread_eV": 0.22, "spread_%_of_r²SCAN's": 7.1, "moments_in_r²SCAN_μB": {"free H": 1, "the slab that is left": 1.0}}, "trials_in_r²SCAN": [{"kick_eV": 3.142, "outcome": "H comes clear, but would fall back", "after_fs": 32, "steps_calculated": 33, "highest_rise_Å": 2.33, "kinetic_energy_along_the_normal_eV": 0.01, "binding_that_remains_eV": 0.1, "spare_eV": -0.09, "gained_by_changes_of_spin_state_eV": 0.01, "drift_of_the_total_energy_%_of_the_kick": 0.0}, {"kick_eV": 3.315, "outcome": "H leaves", "after_fs": 21, "steps_calculated": 28, "highest_rise_Å": 2.37, "kinetic_energy_along_the_normal_eV": 0.17, "binding_that_remains_eV": 0.09, "spare_eV": 0.09, "gained_by_changes_of_spin_state_eV": 0.01, "drift_of_the_total_energy_%_of_the_kick": 0.0}, {"kick_eV": 4.716, "outcome": "H leaves", "after_fs": 11, "steps_calculated": 26, "highest_rise_Å": 2.31, "kinetic_energy_along_the_normal_eV": 1.62, "binding_that_remains_eV": 0.1, "spare_eV": 1.52, "gained_by_changes_of_spin_state_eV": 0.02, "drift_of_the_total_energy_%_of_the_kick": 0.1}], "the_slowest_flight_that_left": {"about": "In r²SCAN, after the kick of 3.315 eV. The rise, the kinetic energy and the pull are along the normal, for the centre of mass of the kicked atoms with any ligands that hung on them, less any that have broken away. Their moment is that within the PAW spheres, which hold only part of it.", "columns": ["fs", "rise_Å", "kinetic_energy_eV", "the_cell's_potential_energy_eV", "pull_back_eV_per_Å", "moment_μB"], "rows": [[2.26, 0.53, 2.33, 0.99, 2.58, 0.0], [5.22, 1.05, 1.08, 2.21, 2.09, 0.0], [9.55, 1.56, 0.5, 2.76, 0.72, 0.32], [15.58, 2.05, 0.25, 2.99, 0.32, 0.35]], "hardest_pull_eV_per_Å": 2.58, "at_a_rise_of_Å": 0.53, "as_H_comes_clear": {"angle_from_the_normal_deg": 28, "kinetic_energy_of_its_sideways_motion_eV": 0.05, "kinetic_energy_of_the_slab_eV": 0.02, "largest_move_of_an_atom_of_the_slab_Å": 0.07}}, "least_energy_of_a_particle_that_could_give_the_kick": {"about": "By the kinematics of one elastic head-on collision, from the r²SCAN threshold. They hold only for one direct hit from behind the atom, as by an electron that has crossed a thin foil, and aren't thresholds for a plasma's ions.", "an_ion_eV": {"He": 5.03, "Ne": 17.8, "Ar": 33.7, "Kr": 68.8, "Xe": 107.0}, "an_electron_keV": 1.48}, "tests_of_the_method": {"The frozen removal energy in r²SCAN on a Γ-centred 3×3 mesh": {"eV": 3.15, "difference_eV": 0.0, "difference_%": 0.0}}, "structure": {"about": "In Å, with atoms counted from 0.", "cell": [[11.067, 0.0, 0.0], [0.0, 11.067, 0.0], [0.0, 0.0, 25.2]], "symbols": ["Si", "Si", "Ge", "Si", "Ge", "Si", "Ge", "Ge", "Ge", "Si", "Ge", "Si", "Si", "Si", "Ge", "Ge", "Si", "Ge", "Ge", "Si", "Ge", "Si", "Si", "Ge", "Si", "Ge", "Si", "Ge", "Si", "Ge", "Ge", "Si", "Ge", "Si", "Si", "Ge", "Si", "Ge", "Ge", "Si", "Ge", "Si", "Si", "Ge", "Ge", "Ge", "Si", "Si", "Si", "Ge", "Si", "Ge", "Si", "Ge", "Si", "Ge", "H", "H", "H", "H", "H", "H", "H", "H", "H", "H", "H", "H", "H", "H", "H", "H", "O", "H", "H", "O", "H", "H", "O", "H", "H", "O", "H", "H"], "positions": [[8.3, 5.533, 2.959], [0.0, 8.3, 2.959], [8.3, 0.0, 2.959], [0.0, 2.767, 2.959], [2.767, 5.533, 2.959], [5.533, 8.3, 2.959], [2.767, 0.0, 2.959], [5.533, 2.767, 2.959], [9.683, 4.15, 4.343], [1.383, 6.917, 4.343], [9.683, 9.683, 4.343], [1.383, 1.383, 4.343], [4.15, 4.15, 4.343], [6.917, 6.917, 4.343], [4.15, 9.683, 4.343], [6.917, 1.383, 4.343], [0.049, 5.52, 5.708], [2.754, 8.275, 5.749], [0.003, 0.042, 5.769], [2.721, 2.81, 5.677], [5.539, 5.529, 5.73], [8.255, 8.302, 5.692], [5.547, 11.051, 5.719], [8.334, 2.739, 5.794], [1.363, 4.132, 7.137], [4.164, 6.915, 7.231], [1.402, 9.698, 7.075], [4.116, 1.39, 7.0], [6.94, 4.161, 7.08], [9.662, 6.905, 7.004], [6.904, 9.67, 7.176], [9.719, 1.398, 7.24], [2.726, 5.49, 8.628], [5.539, 8.304, 8.652], [2.773, 11.053, 8.378], [5.534, 2.78, 8.397], [8.284, 5.538, 8.385], [11.05, 8.329, 8.396], [8.341, 11.062, 8.649], [0.038, 2.768, 8.585], [4.215, 4.086, 9.984], [6.984, 6.841, 9.858], [4.087, 9.763, 9.856], [6.833, 1.431, 9.962], [9.641, 4.228, 9.886], [1.292, 6.982, 9.958], [9.768, 9.618, 9.945], [1.454, 1.293, 9.826], [6.045, 5.098, 11.154], [8.798, 7.778, 11.143], [5.005, 0.425, 11.144], [7.767, 3.331, 11.188], [10.534, 6.034, 11.178], [2.258, 8.891, 11.145], [0.489, 10.616, 11.096], [3.262, 2.164, 11.162], [7.483, 4.721, 2.046], [9.133, 6.326, 2.044], [0.831, 9.102, 2.049], [10.237, 7.505, 2.044], [7.467, 10.225, 2.018], [9.121, 0.841, 2.006], [10.257, 1.954, 2.036], [0.807, 3.582, 2.037], [3.584, 6.371, 2.0], [1.93, 4.685, 2.029], [6.342, 9.119, 2.042], [4.724, 7.488, 2.036], [1.928, 10.234, 2.017], [3.598, 0.842, 2.015], [6.372, 3.599, 2.017], [4.704, 1.916, 2.021], [5.567, 5.543, 12.68], [6.11, 6.191, 13.145], [8.359, 8.136, 12.584], [5.363, 10.929, 12.665], [5.916, 0.417, 13.228], [8.173, 2.979, 12.639], [10.866, 5.504, 12.715], [0.342, 6.066, 13.281], [2.658, 8.541, 12.598], [0.002, 11.069, 12.617], [0.577, 0.601, 13.109], [2.816, 2.489, 12.61]], "held_atoms": [0, 1, 2, 3, 4, 5, 6, 7, 8, 9, 10, 11, 12, 13, 14, 15, 56, 57, 58, 59, 60, 61, 62, 63, 64, 65, 66, 67, 68, 69, 70, 71], "kicked_atoms": [77], "direction_of_the_kick": [0, 0, 1], "moves_of_over_0.2_Å_by_the_end_of_the_trial_at_3.315_eV": {"H 77": [-0.42, 0.31, 2.37]}}, "run_times": ["r²SCAN relaxation in VASP (84 atoms): 767 s on 32 vCPUs (Intel Xeon).", "single point in VASP (r²SCAN), 7 runs (83 to 84 atoms): 78 to 466 s each on 32 vCPUs (AMD EPYC, Intel Xeon).", "single points of a free atom or molecule in VASP, in several spin states (r²SCAN) (1 atoms): 19 s on 16 vCPUs (Intel Xeon).", "a leg of a r²SCAN trajectory in VASP, 3 runs (84 atoms): 1,607 to 2,139 s each on 32 vCPUs (AMD EPYC).", "single points in VASP (r²SCAN, r²SCAN+rVV10, PBEsol, RPBE), 2 runs (83 to 84 atoms): 208 to 409 s each on 32 vCPUs (AMD EPYC).", "single points of a free atom or molecule in VASP, in several spin states (r²SCAN, r²SCAN+rVV10, PBEsol, RPBE) (1 atoms): 44 s on 16 vCPUs (Intel Xeon).", "r²SCAN single point in VASP, with Bader's charges by critic2 (84 atoms): 205 s on 32 vCPUs (AMD EPYC).", "single points in VASP (r²SCAN, HSE06), 2 runs (83 to 84 atoms): 1,173 to 1,412 s each on 32 vCPUs (AMD EPYC).", "single points of a free atom or molecule in VASP, in several spin states (r²SCAN, HSE06) (1 atoms): 64 s on 16 vCPUs (AMD EPYC)."]}